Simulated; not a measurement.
{"formula": "Hf3Co2Rh", "space_group": "P4/mmm", "property": "magnetic ground state among collinear orders", "method": {"name": "r²SCAN", "program": "dft", "known_error": "On metals of V to Ni other than oxides and halides in our tests, it told rightly whether a magnet has a net moment or is an antiferromagnet in 82 of 96, made strong magnets' net moments 14% too large on average, and gave moments to 13 of 22 that have no magnetic order. Its competing phases and elements may have used any of our builds. Put on one zero, their energies agreed within 0.13 meV per atom in nine of ten, but about one magnetic run in fifty ended in another state."}, "notes": ["The moments are spins alone, and a site's is that within a sphere whose radius is about 0.4 of its atom's shortest bond.", "A label such as Hf1 counts that element's sites, in the structure's order.", "The values with spin–orbit coupling rest on a further run, with no atom moved and the spins started along c. All the others leave it out.", "The polarisation is averaged over about 0.1 eV.", "Moments that are too large can reverse the polarisation's sign, as they do in iron.", "r²SCAN puts the magnetic metals Cr, Fe and Co too low in energy beside many of their compounds, so one that has been made can seem unstable, most of all where that element is among its competing phases.", "In our tests r²SCAN made most magnetic metals' net moments too large, a few by over half. A weak moment can be several times too large, and even a large one may not be real."], "caution": "Some of these results are doubtful; see the notes after them.", "structure": {"cell": {"a": 3.209, "c": 9.545}, "sites": [["Hf", "1a", 0, 0, 0], ["Hf", "2g", 0, 0, 0.3278], ["Co", "2h", 0.5, 0.5, 0.167], ["Rh", "1d", 0.5, 0.5, 0.5]], "relaxed_in": "r²SCAN", "starting_structure": "a calculated one from the Alexandria database"}, "values": {"magnetic_order": "ferromagnetic", "kind_of_order_is_decided_in_this_method": true, "net_moment_μB_per_formula_unit": 2.51, "magnetisation_T": 0.3, "site_moments_μB": {"Hf1": -0.14, "Hf2": -0.06, "Co": 1.52, "Rh": 0.17}, "spin_polarisation_at_fermi_level_percent": 41, "with_spin_orbit": {"sizes_of_spin_moments_μB": {"Co": 1.52, "Rh": 0.27}, "net_spin_moment_μB_per_formula_unit": 2.65}, "without_it_on_the_same_k_points": {"sizes_of_spin_moments_μB": {"Co": 1.52, "Rh": 0.25}, "net_spin_moment_μB_per_formula_unit": 2.63}, "list_of_orders": [{"order": "parallel spins", "energy_meV_per_magnetic_atom": 0}, {"order": "spins opposed in none of the Co–Co pairs at 3.19 Å, none at 3.21 Å and all at 6.34 Å", "energy_meV_per_magnetic_atom": 11.7}, {"order": "spins opposed in none of the Co–Co pairs at 3.19 Å, 1/4 at 3.21 Å and none at 6.34 Å", "energy_meV_per_magnetic_atom": 25}, {"order": "spins opposed in all of the Co–Co pairs at 3.19 Å, none at 3.21 Å and none at 6.34 Å", "energy_meV_per_magnetic_atom": 51}]}, "ground_state": {"method": "r²SCAN", "program": "dft", "energy_above_hull_meV_per_atom": 18}, "notes_on_the_results": {"notes": ["By their coarse meshes of k-points, the list's energies can be several meV off.", "This is the lowest state found from 14 collinear starts. The list's distances and energies, per Co, are from rougher runs with fewer k-points, on the structure relaxed from parallel spins. With the two compared states relaxed and with the full k-points, the best other state lies 10.1 meV per Co higher. The list leaves out further states, from +73 up."]}}